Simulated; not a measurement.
{"formula": "BiRhSe", "space_group": "P2_13", "property": "Seebeck coefficient against doping and temperature", "of": {"carriers": "holes"}, "method": {"name": "Boltzmann equation at a constant relaxation time, on HSE06's bands with spin–orbit coupling, as our own script fitted them to its levels and r²SCAN's", "program": "The DFT code and BoltzTraP2 26.3.1", "known_error": "In our tests on 16 doped crystals with gaps under 1 eV in r²SCAN, it missed 66 measured coefficients by 20 μV/K in the median, and nine in ten by under 70."}, "notes": ["BoltzTraP2 interpolated the bands from 270 k-points that symmetry leaves distinct, and misses further points near the edges by about 2 meV.", "The undoped values hang on the gap, and the coefficient above all on the assumption that electrons and holes have the same relaxation time. At 300 K they hold only for a perfect crystal, since a real one's defects can outnumber so few carriers. At 300 K the coefficient can be tens of μV/K off, since the sums count no state over 18 kT from the Fermi level.", "Each mass is that of one parabolic band with as many holes and the same conductivity or Seebeck coefficient. Those are of the holes alone, and count the undoped crystal's own among them.", "While one sign of carrier conducts, the coefficient depends on how the relaxation time changes with energy, and not on its length. The second set of values has scattering in proportion to the density of states, which in doped crystals missed measurements by more, nearly always falling short, and sometimes had the wrong sign.", "The highest power factor is sought among the dopings of 10¹⁷ to 10²¹ per cm³ that give the coefficient the carriers' own sign, and leave the Fermi level within 0.5 eV of the gap.", "Doping only moves the Fermi level in the static crystal's bands, which is crude at 10²¹ per cm³. Phonon drag and polarons are left out, and whether the crystal can be so doped or so heated isn't calculated.", "The remaining notes are on the crystal's structure and ground state.", "Without spin–orbit coupling, the gap in r²SCAN of a compound of Pb, Bi or Po can be far wider than the real one, as it is in PbTe and Bi₂Te₃.", "With spin–orbit coupling a gap in r²SCAN is usually too narrow, so it needn't be nearer the real one than the gap without."], "values": {"net_doping_per_cm3": [1e+18, 1e+19, 1e+20, 1e+21], "seebeck_coefficient_microvolt_per_K": {"300 K": [509, 313, 137, 48], "600 K": [413, 409, 225, 85], "900 K": [142, 266, 275, 112]}, "seebeck_coefficient_with_scattering_by_density_of_states_microvolt_per_K": {"300 K": [453, 258, 88, -4], "600 K": [442, 342, 156, 22], "900 K": [243, 288, 204, 47]}, "conductivity_over_relaxation_time_1e18_per_ohm_m_s": {"300 K": [0.08, 0.8, 7.5, 53], "600 K": [0.12, 0.69, 6.6, 49], "900 K": [0.87, 1.1, 5.6, 43]}, "undoped_seebeck_coefficient_microvolt_per_K": {"300 K": 530, "600 K": 228, "900 K": 124}, "undoped_seebeck_coefficient_with_scattering_by_density_of_states_microvolt_per_K": {"300 K": 777, "600 K": 378, "900 K": 234}, "undoped_conductivity_over_relaxation_time_1e18_per_ohm_m_s": {"300 K": 0.00017, "600 K": 0.084, "900 K": 0.85}, "undoped_carriers_of_each_sign_per_cm3": {"300 K": 1600000000000000.0, "600 K": 8.6e+17, "900 K": 9.7e+18}, "fermi_level_below_the_valence_band_top_eV": {"300 K": [-0.09, -0.03, 0.06, 0.24], "600 K": [-0.22, -0.12, 0.01, 0.22], "900 K": [-0.24, -0.2, -0.05, 0.19]}, "conductivity_mass_in_electron_masses": {"300 K": [0.35, 0.35, 0.38, 0.53], "600 K": [0.41, 0.41, 0.43, 0.58], "900 K": [0.49, 0.49, 0.51, 0.65]}, "seebeck_mass_in_electron_masses": {"300 K": [1.1, 1.1, 1.2, 1.6], "600 K": [1.2, 1.2, 1.3, 1.5], "900 K": [1.3, 1.3, 1.3, 1.4]}, "highest_power_factor_over_relaxation_time_1e10_W_per_m_K2_s": {"300 K": 14, "600 K": 41, "900 K": 61}, "doping_at_that_power_factor_per_cm3": {"300 K": 1e+20, "600 K": 4e+20, "900 K": 5e+20}, "seebeck_coefficient_at_that_power_factor_microvolt_per_K": {"300 K": 128, "600 K": 132, "900 K": 160}, "gap_of_these_bands_eV": 0.54}, "structure": {"cell": {"a": 6.34}, "sites": [["Bi", "4a", 0.371, 0.371, 0.371], ["Rh", "4a", 0.0125, 0.0125, 0.0125], ["Se", "4a", 0.622, 0.622, 0.622]], "relaxed_in": "r²SCAN", "starting_structure": "a calculated one from the Materials Project"}, "ground_state": {"method": "r²SCAN", "program": "dft", "energy_above_hull_meV_per_atom": 0, "magnetic_order": "none"}, "notes_on_the_results": {"notes": ["The bands are r²SCAN's, corrected by a fit to HSE06's own levels at 34 k-points. Near the edges the fit misses a point that is left out of it by about 8 meV, on average.", "The bands have a gap of 0.54 eV, against a gap of 0.33 eV in r²SCAN with spin–orbit coupling.", "Within 0.3 eV of their top, the valence bands have maxima at a point near k = (0.37, 0, 0.32) (12 valleys, with one spin) and at a point near k = (0.37, 0, 0.32) (12 valleys, with one spin, 0.25 eV lower). Here k is in the reciprocal axes of the conventional cell. Valleys with a barrier of under 15 meV between them count as one. Where the coupling parts the spins, a valley that is named for a point may lie beside it.", "The undoped crystal's own electrons and holes change the coefficient by 10 μV/K or more up to 10¹⁸ per cm³ at 600 K and up to 10¹⁹ at 900 K, and the second set's often at heavier doping and lower temperature too. Those values hang on the gap, and on giving electrons and holes the same relaxation time."]}, "run_times": {"this_property": ["r²SCAN+SOC single point with band energies, 10 runs (12 atoms, 5×5×5 k-mesh): from 12 s (bands at 4 k-points) to 74 s (bands at 74 k-points) on 16 vCPUs (AMD EPYC), summing to 6.7 min.", "Gaussian-process model of a hybrid's correction to the bands, 3 runs: 1 to 2 s each on 4 vCPUs (AMD EPYC), summing to 5 s.", "HSE06+SOC single point with band energies, 5 runs (12 atoms, 3×3×3 k-mesh, bands at 6 k-points, light settings): 2.1 to 3.2 min each on 32 vCPUs (AMD EPYC), summing to 13 min.", "BoltzTraP2, band interpolation and Boltzmann transport (12 atoms, 18 bands, 270 irreducible k-points): 13 s on 4 vCPUs (AMD EPYC).", "BoltzTraP2, band interpolation and search for valleys (12 atoms, 18 bands, 270 irreducible k-points): 8 s on 4 vCPUs (AMD EPYC).", "Together these used 8.6 vCPU-hours."]}}